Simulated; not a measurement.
{"formula": "Ba3CuFe2O9", "space_group": "P-3m1", "property": "magnetic moments under pressure", "method": {"name": "r²SCAN+U (U = 2.5 eV on Fe), from cells of slightly less and more volume with the shape and atoms relaxed, at 0 K", "program": "dft", "known_error": "In our tests of r²SCAN on three strongly magnetic metals, the net moment's fall with pressure was within 12% of the measured one in two of them, but three times too small in YFe₂, and in 29 crystals whose d ln m/d ln V was 1 or more, another meta-GGA found no magnetic order in half, and typically differed by a factor of two in the rest."}, "notes": ["The remaining notes are on the crystal's structure and ground state.", "r²SCAN binds monovalent Cu in oxides too weakly against divalent Cu and the metal, by about 0.1 eV for each Cu atom in our test against measurement. So it makes Cu₂O unstable against CuO and Cu, though the real one is stable.", "r²SCAN+U can choose the wrong magnetic order, or give one to a crystal that really has none."], "caution": "The crystal's structure or ground state is in some doubt; see the notes after the results.", "structure": {"cell": {"a": 5.596, "c": 6.843}, "sites": [["Ba", "1a", 0, 0, 0], ["Ba", "2d", "1/3", "2/3", 0.3344], ["Cu", "1b", 0, 0, 0.5], ["Fe", "2d", "1/3", "2/3", 0.8298], ["O", "3e", 0.5, 0, 0], ["O", "6i", 0.1693, 0.8307, 0.6719]], "relaxed_in": "r²SCAN+U (U = 2.5 eV on Fe)", "starting_structure": "a calculated one from the Alexandria database"}, "values": {"log_moment_slope_with_log_volume": 0.54, "hydrostatic_bulk_modulus_GPa": 139}, "ground_state": {"method": "r²SCAN+U", "program": "dft", "energy_above_hull_meV_per_atom": 100, "magnetic_order": "antiferromagnetic"}, "notes_on_the_results": {"notes": ["With 2% less and more volume (steps of 0.02 in ln V), and the shape and atoms relaxed, in the same magnetic order, the pressure changes by +2.92 and −2.64 GPa, which is a bulk modulus of 139 GPa. Each 1% of volume changes a by 0.33% and c by 0.34%.", "The integral of the spin density's size, which is 0.60 μB per atom, changes by −1.09% when squeezed and by +1.07% when stretched, so d ln m/d ln V is 0.54.", "The remaining notes are on the crystal's structure and ground state.", "The crystal comes out as a metal with its U, which suits insulators: a U favours moments, and an order of charges or orbitals that would open a gap can be missed."]}, "run_times": {"this_property": ["r²SCAN+U relaxation in a fixed cell, 5 runs (30 atoms, 243 k-points, spin-polarised): from 49 s (2 steps) to 71 s (3 steps) on 16 vCPUs (AMD EPYC), summing to 5.3 min."]}}